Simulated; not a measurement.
{"formula": "SbSI", "space_group": "Pnma", "property": "the electronic and static permittivities, Born charges and optical vibrations at Γ", "method": {"name": "the dielectric response, starting from the crystal as relaxed in LDA", "program": "our DFT code", "run_in": "LDA", "as_run": ["Our DFT code calculated the response to a field and the vibrations at Γ by perturbation theory in LDA, for the relaxed crystal."], "by_quantity": ["birefringence: LDA, of the electrons alone, at long wavelengths; in size", "refractive index: LDA, of the electrons alone, at long wavelengths"], "in_general": "Perturbation theory gives the electronic permittivity and, except in most magnets, the Born charges. Where it can't take the ground state's functional, another stands in. Harmonic vibrations give the ions' part. Against measurements, r²SCAN's electronic permittivity was typically 5% off (HSE06's 2%), at worst 31% high or 66% low, and the top frequency 3%. Across 120 crystals, r²SCAN's static permittivity was typically 4% off below 20, and 21% above. Our DFT code gives the electrons' response and force constants. A repeat uses VASP. Our own scripts take slopes where runs give only forces or Berry phases, impose symmetry and sum rules, find the modes, and apply Gonze and Lee's formulas."}, "notes": ["Our DFT code calculated the response to a field and the vibrations at Γ by perturbation theory in LDA, for the relaxed crystal."], "structure": {"cell": {"a": 8.294, "b": 4.014, "c": 9.937}, "sites": [["Sb", "4c", 0.1276, 0.25, 0.1243], ["S", "4c", 0.3411, 0.25, 0.4511], ["I", "4c", 0.0108, 0.25, 0.6692]], "relaxed_in": "LDA", "starting_structure": "a measured one from the Crystallography Open Database"}, "values": {"electronic_permittivity": 12.09, "static_permittivity": 49.2, "refractive_index": 3.478, "birefringence": 0.864, "lowest_optical_vibration_at_Γ_in_cm⁻¹": 29, "highest_vibration_at_Γ_without_the_longitudinal_shift_in_cm⁻¹": 311, "highest_vibration_at_Γ_with_the_longitudinal_shift_in_cm⁻¹": 312}, "notes_on_the_results": {"notes": ["Electronic permittivity ε∞, with the ions held: 9.28 along a, 15.29 along b and 11.72 along c, with a mean of 12.09. Well below the gap and above the vibrations, the mean gives a refractive index of 3.478, and the birefringence is 0.864.", "Born charges in e, as means over directions: Sb +4.52 (principal values +2.41, +4.20 and +6.95), S −2.28 (principal values −3.83, −2.16 and −0.86), I −2.24 (principal values −3.12, −2.82 and −0.78).", "Static permittivity, with the ions free and the cell held: 13.3 along a, 110 along b and 24.7 along c, with a mean of 49.2. Of the 37.1 that the ions add to the mean, 28.7 comes from the vibration at 56 cm⁻¹ (kinetic energy 52% Sb and 47% I). The lowest vibration that adds 0.1 or more is at 29 cm⁻¹ (53% I and 37% Sb), and adds 0.39. The polar vibrations' mean frequency, weighted by what each adds and taken over inverse squares, is 59 cm⁻¹.", "Optical vibrations at Γ, without the longitudinal shift, run from 29 to 311 cm⁻¹, and number 33. The lowest one's kinetic energy is 53% I and 37% Sb, and the highest one's 90% S. With the field that a long polar wave brings, the highest frequency in any direction is 312 cm⁻¹, and that vibration's kinetic energy is 79% S and 21% Sb."]}, "run_times": {"this_calculation": ["Our DFT code, LDA DFPT Γ-point phonons, permittivity and Born charges with their ground state (12 atoms, 60 k-points, 1,152-point k-mesh for the field's response in a reduced basis): 5.5 min on 16 vCPUs (AMD EPYC)."]}}